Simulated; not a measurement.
{"material": "amorphous Ga₂O₃", "defect": "S in place of Ga", "method": "These results are calculated by density functional theory, in the hybrid HSE06 unless a key names another functional. The film is modelled by 6 periodic cells, with no surface, which were chosen from 8 for a low energy and a wide gap. First the learned potential PET-MAD-S 1.6 quenched them from the melt at about 50 K/ps, with springs to keep hot anions from pairing. r²SCAN then aged each by keeping whichever of over 100 local disturbances lowered it, and r²SCAN+rVV10 relaxed it to zero stress. Plain r²SCAN then relaxed its atoms once more. Each site is a random Ga atom of a cell. The film only relaxes about the defect, and isn't melted or annealed with it, so an impurity that was there during growth may be bonded otherwise. Our plane-wave PAW DFT code relaxed each charge at fixed volume and spin, first in r²SCAN (500 eV) from distorted starts and from the neighbouring charges' structures, and then in HSE06 (450 eV) from the best of those, at the k-point (¼, ¼, ¼), with Γ too for the band edges. Spin–orbit coupling and zero-point motion are left out. Charged cells have Kumagai and Oba's correction, and vertical levels that of Gake et al., both in our own code, with the film's dielectric constants from perturbation theory in r²SCAN, at Γ in one to three of its cells.", "known_error": "In our tests, mostly on vacancies, H and main-group guests in oxides and nitrides, a site's thermodynamic level in HSE06 moved by 0.05 eV in VASP at the same structures (root mean square), by 0.2 in a cell four times as large, and by 0.2 with 60% more starts, which moved a mean of six sites by 0.1. Most hardly moved, and a few by 1 eV or more. Those starts moved HSE06's vertical levels by 0.4 eV, and formation energies in both HSE06 and r²SCAN by 0.2, apart from two sites in Si₃N₄. Where we compared them, HSE06's gaps of such cells lay from about 1.5 eV under measured ones (SiO₂ and AlN) to about 1 over (Nb₂O₅), so whether a level near an edge is in a real film's gap isn't settled.", "check_against_measurements": "In HSE06, eleven vertical levels in amorphous oxides were 0.9 eV from measured absorption, photoemission and detrapping energies (root mean square), which misses our bar of 0.6, though an absorption also has the attraction that these leave out. The error in a change was 1.2 eV, against 2.1 for predicting none. HSE06's thermodynamic levels in two silicate glasses failed against redox potentials in melts: under 80% of pairs were in order, and changes were worse than predicting none. A melt compensates each charge and these cells don't, and the errors follow the defect's charge, by about 1 eV for each unit.", "definitions": "A level is the Fermi level at which two relaxed charges are equal in energy, whatever barrier lies between them. A vertical level keeps the atoms of its first charge, and has no attraction between electron and hole. Each method's edges are its own highest filled and lowest empty levels of the same cell with nothing added. They can be tail states, and they and the film's own traps can lie on the miscoordinated atoms that a fast quench leaves. U is the level at which a charge gains an electron less that at which it loses one. It is given only at sites where every carrier is on or beside the defect, and the spin on the S changes in both steps with no bond between anions made or broken, so its mean needn't be the difference of the mean levels. A carrier counts as spread if under about half of it lies in a sphere of 15 atoms' volume. So small a cell can't hold a shallow, hydrogen-like state. A state with no unpaired electron is spin-restricted. Each method has its own state of each charge, which is the lowest that it found, except that one with a spread carrier has to be 0.7 eV lower to count, and one with a carrier trapped elsewhere 0.5 eV. Charges that weren't tried can be lower, as the film itself can trap further carriers. A bond is any contact within 0.45 Å of the covalent radii's sum that no third atom bridges at over 80°. Formation energies have the Fermi level at the method's own valence edge, and exchange atoms with orthorhombic S₈ and α-Ga. They leave out what the glass itself gained, where undoing the defect shows a gain. If the S held all the change, its formal valence would be the charge plus 3.", "charges_tried": ["+3", "+2", "+1", "0"], "sites": 6, "levels": [{"charges": "+3/+2", "above_valence_edge_in_hse06_ev": {"mean": 3.75, "standard_deviation": 0.36, "sites": 6}, "below_conduction_edge_in_hse06_ev": {"mean": 0.0, "standard_deviation": 0.34, "sites": 6}, "above_valence_edge_by_site_in_hse06_ev": [3.87, 4.05, 4.2, 3.7, 3.38, 3.29], "above_valence_edge_in_r2scan_ev": {"mean": 2.61, "standard_deviation": 0.36, "sites": 6}, "notes_on_hse06": ["At 4 of the 6 sites it lies above the conduction edge, so charge +2 is at best metastable."]}, {"charges": "+2/+1", "above_valence_edge_in_hse06_ev": {"mean": 1.15, "standard_deviation": 0.22, "sites": 6}, "below_conduction_edge_in_hse06_ev": {"mean": 2.6, "standard_deviation": 0.23, "sites": 6}, "above_valence_edge_by_site_in_hse06_ev": [1.24, 0.74, 1.15, 1.26, 1.12, 1.38], "above_valence_edge_in_r2scan_ev": {"mean": 0.37, "standard_deviation": 0.23, "sites": 6}}, {"charges": "+1/0", "above_valence_edge_in_hse06_ev": {"mean": 3.82, "standard_deviation": 0.37, "sites": 6}, "below_conduction_edge_in_hse06_ev": {"mean": -0.07, "standard_deviation": 0.38, "sites": 6}, "above_valence_edge_by_site_in_hse06_ev": [3.75, 4.49, 3.87, 3.8, 3.49, 3.49], "above_valence_edge_in_r2scan_ev": {"mean": 2.82, "standard_deviation": 0.35, "sites": 6}, "notes_on_hse06": ["At 3 of the 6 sites it lies above the conduction edge, so charge 0 is at best metastable."]}, {"charges": "+3/+1", "above_valence_edge_in_hse06_ev": {"mean": 2.45, "standard_deviation": 0.15, "sites": 6}, "below_conduction_edge_in_hse06_ev": {"mean": 1.3, "standard_deviation": 0.13, "sites": 6}, "above_valence_edge_by_site_in_hse06_ev": [2.55, 2.4, 2.67, 2.48, 2.25, 2.33], "above_valence_edge_in_r2scan_ev": {"mean": 1.49, "standard_deviation": 0.17, "sites": 6}}], "vertical_levels": [{"from_charge": "+2", "to_charge": "+3", "above_valence_edge_in_hse06_ev": {"mean": -0.29, "standard_deviation": 0.3, "sites": 6}, "below_conduction_edge_in_hse06_ev": {"mean": 4.04, "standard_deviation": 0.26, "sites": 6}, "above_valence_edge_by_site_in_hse06_ev": [-0.01, -0.71, 0.04, -0.49, -0.42, -0.15], "notes_on_hse06": ["At 5 of the 6 sites it lies within the valence band."]}, {"from_charge": "+2", "to_charge": "+1", "above_valence_edge_in_hse06_ev": {"mean": 3.3, "standard_deviation": 0.42, "sites": 6}, "below_conduction_edge_in_hse06_ev": {"mean": 0.45, "standard_deviation": 0.38, "sites": 6}, "above_valence_edge_by_site_in_hse06_ev": [3.69, 2.76, 3.78, 2.94, 3.11, 3.53]}, {"from_charge": "+1", "to_charge": "+2", "above_valence_edge_in_hse06_ev": {"mean": -0.27, "standard_deviation": 0.34, "sites": 2}, "below_conduction_edge_in_hse06_ev": {"mean": 3.97, "standard_deviation": 0.37, "sites": 2}, "above_valence_edge_by_site_in_hse06_ev": [null, -0.51, null, -0.03, null, null], "notes_on_hse06": ["At 4 of the 6 sites there is no value, as a carrier lay away from the defect, the orbital nearest the gap wasn't the defect's, the changed state wasn't found on it, or a calculation failed. The mean leaves such sites out.", "At 2 of the 6 sites it lies within the valence band."]}, {"from_charge": "0", "to_charge": "+1", "above_valence_edge_in_hse06_ev": {"mean": 1.14, "standard_deviation": 0.35, "sites": 6}, "below_conduction_edge_in_hse06_ev": {"mean": 2.61, "standard_deviation": 0.34, "sites": 6}, "above_valence_edge_by_site_in_hse06_ev": [1.24, 1.55, 1.23, 0.55, 0.93, 1.33]}], "u_by_charge_in_hse06_ev": {"+2": {"mean": -2.6, "standard_deviation": 0.51, "sites": 6}, "+1": {"mean": 2.67, "standard_deviation": 0.57, "sites": 6}}, "states_in_hse06": [{"charge": "+3", "sites_where_it_is_the_lowest_of_the_charges_tried_somewhere_in_the_gap": 6, "sites_by_unpaired_electrons": {"0": 6}, "bonds_of_the_added_S": {"O": {"mean_number": 4.0, "mean_length_angstrom": 1.47}}, "formation_energy_in_r2scan_ev": {"mean": -0.99, "standard_deviation": 0.53, "sites": 6}}, {"charge": "+2", "sites_by_where_its_carriers_lie": {"on or beside the defect": 6}, "sites_where_it_is_the_lowest_of_the_charges_tried_somewhere_in_the_gap": 0, "sites_by_unpaired_electrons": {"1": 6}, "sites_by_element_with_most_spin": {"O": 3, "S": 3}, "spin_on_the_added_S_where_the_state_has_unpaired_electrons": {"mean": 0.34, "standard_deviation": 0.03, "sites": 6}, "bonds_of_the_added_S": {"O": {"mean_number": 3.3, "mean_length_angstrom": 1.56}}, "formation_energy_in_r2scan_ev": {"mean": 1.62, "standard_deviation": 0.39, "sites": 6}}, {"charge": "+1", "sites_by_where_its_carriers_lie": {"on or beside the defect": 6}, "sites_where_it_is_the_lowest_of_the_charges_tried_somewhere_in_the_gap": 6, "sites_by_unpaired_electrons": {"0": 6}, "bonds_of_the_added_S": {"O": {"mean_number": 3.0, "mean_length_angstrom": 1.55}}, "formation_energy_in_r2scan_ev": {"mean": 1.99, "standard_deviation": 0.45, "sites": 6}}, {"charge": "0", "sites_by_where_its_carriers_lie": {"on or beside the defect": 6}, "sites_where_it_is_the_lowest_of_the_charges_tried_somewhere_in_the_gap": 3, "sites_by_unpaired_electrons": {"1": 6}, "sites_by_element_with_most_spin": {"S": 6}, "spin_on_the_added_S_where_the_state_has_unpaired_electrons": {"mean": 0.59, "standard_deviation": 0.04, "sites": 6}, "bonds_of_the_added_S": {"O": {"mean_number": 2.0, "mean_length_angstrom": 1.54}}, "formation_energy_in_r2scan_ev": {"mean": 4.81, "standard_deviation": 0.38, "sites": 6}}], "film": {"cells": 6, "atoms_in_a_cell": {"Ga": 42, "O": 63}, "atoms_of_all_its_cells_by_number_of_bonds_in_r2scan": {"Ga": {"4": 111, "5": 120, "6": 21}, "O": {"2": 10, "3": 322, "4": 46}}, "density_in_r2scan_rvv10_g_per_cm3": 5.35, "static_dielectric_constant_in_r2scan": 11.3, "electronic_dielectric_constant_in_r2scan": 3.55, "gap_in_hse06_ev": 3.75, "gap_in_r2scan_ev": 2.55, "cells_found_to_trap_one_hole_stably_with_nothing_added_in_hse06": "6 of 6", "level_of_that_hole_above_valence_edge_in_hse06_ev": {"mean": 0.84, "standard_deviation": 0.19, "sites": 6}, "cells_found_to_trap_one_electron_stably_with_nothing_added_in_hse06": "0 of 6"}, "run_times": ["a batch of r²SCAN relaxations in our DFT code, 159 runs (105 atoms): 14 to 1,038 s each on 16 vCPUs (AMD EPYC, Intel Xeon).", "a batch of r²SCAN single points in our DFT code, 6 runs (105 atoms): 9 to 13 s each on 16 vCPUs (AMD EPYC).", "a batch of HSE06 relaxations in our DFT code, 36 runs (105 atoms): 76 to 685 s each on 16 vCPUs (AMD EPYC).", "a batch of HSE06 single points in our DFT code, 12 runs (105 atoms): 29 to 749 s each on 16 vCPUs (AMD EPYC)."]}